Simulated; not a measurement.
{"material": "amorphous Hf₅₄Ta₃₈Si₈ oxide", "family": "amorphous high-κ oxides", "design": {"base": "Hf", "second": "Ta", "second_percent": 38, "third": "Si", "third_percent": 8, "fourth": null, "fourth_percent": 0, "nitrogen": 0}, "nominal_atomic_percent": {"Hf": 16.93, "O": 68.65, "Si": 2.51, "Ta": 11.91}, "method": "One cell of this glass, which learned potentials quenched from the melt and DFT then relaxed. One cell's values scatter about the glass's. Springs kept the hot anions from pairing. So fast a quench leaves more disorder than a real glass has, and the composition may really crystallise or unmix. VASP then calculated the cells in r²SCAN+rVV10 at one k-point, without spin. A cell counts as relaxed if no force is over 0.15 eV/Å. A learned potential proposes how the ions follow a strain or a field, and directions in which it slides are pinned. That can leave one cell's modulus a fifth too high. The moduli are Voigt's averages, an upper bound. Neighbours are counted within 1.32 times the cation's usual distance to its three nearest anions, and their means are over the cations. The mean bond length averages each kind of bond's median. The formation energy is from the elements' crystals and molecules, whose runs had their own cutoff and k-meshes, with no correction. The electrons' responses are plain r²SCAN's. The spectrum is of independent electrons on a finer mesh, with the empty bands raised by HSE06's shift. Tauc's line is fitted where α is 30,000 to 200,000 per cm, and no gap is given where it ends well below the cells' lowest transitions. The index is at 633 nm, from ε∞ in a finite field, with that spectrum's dispersion.", "check_against_measurements": {"summary": "Against measurements on dense films and bulk glasses of oxides and oxynitrides, this method's mean error, and its root-mean-square error in a change, were: density 1% low and 5% (45 cases); Young's modulus 18% low and 21% (29 cases); index 1% high and 3% (34 cases); dielectric constant κ 3% low and 37% (76 cases); Tauc gap 13% low and 23% (31 cases, and 1 with no value). Over amorphous materials of all sorts, they were 1% high and 2% for 50 bond lengths, and 1% high and 13% for 53 coordination numbers. No formation energy or thermal conductivity was compared.", "properties": {"density": {"bar": "met", "least_change_taken_as_resolved": "12%"}, "Young's modulus": {"bar": "missed, with an error in a change of 21% (23% among films), against a bar of 11% and 64% for predicting no change", "least_change_taken_as_resolved": "26%"}, "refractive index": {"bar": "missed, with an error in a change of 4.1% among films, against a bar of 3.5% and 19% for predicting no change", "least_change_taken_as_resolved": "7%"}, "dielectric constant κ": {"bar": "missed, with an error in a change of 37% (45% among films), against a bar of 15% and 90% for predicting no change", "least_change_taken_as_resolved": "57%"}, "Tauc gap": {"bar": "missed, with an error in a change of 23%, against a bar of 9% and 39% for predicting no change", "least_change_taken_as_resolved": "26%"}, "mean bond length": {"bar": "missed, with an error in a change of 2.7% among films, against a bar of 2% and 22% for predicting no change", "least_change_taken_as_resolved": "4%"}, "mean coordination number": {"bar": "missed, with an error in a change of 13% (15% among films), against a bar of 10% and 69% for predicting no change", "least_change_taken_as_resolved": "17%"}}}, "atoms_in_the_cell": {"Hf": 17, "O": 70, "Si": 3, "Ta": 12}, "density_g_per_cm3": 7.78, "youngs_modulus_gpa": 119.848, "mean_coordination": 5.625, "mean_bond_length_angstrom": 2.009, "formation_energy_ev_per_atom": -3.356, "static_dielectric_constant": 14.858, "refractive_index": 2.014, "tauc_gap_ev": 5.038, "bulk_modulus_gpa": 105.618, "shear_modulus_gpa": 45.713, "electronic_dielectric_constant": 3.927, "hse06_gap_between_levels_at_gamma_ev": 4.939, "failures": [], "structure_from_the_learned_potential": {"cubic_cell_side_angstrom": 11.109, "positions_angstrom": {"Hf": [[9.829, 5.919, 2.287], [2.895, 7.205, 10.876], [3.869, 1.684, 7.078], [5.99, 0.09, 4.148], [3.738, 1.927, 1.531], [5.244, 10.104, 1.12], [10.035, 9.072, 2.908], [4.185, 4.217, 9.866], [7.082, 3.504, 2.621], [3.47, 6.375, 7.131], [1.932, 7.851, 3.501], [9.143, 3.446, 7.786], [7.928, 1.372, 10.82], [2.878, 10.429, 9.766], [6.909, 8.134, 3.568], [1.071, 2.382, 10.181], [7.508, 4.913, 10.765]], "O": [[0.418, 9.258, 4.322], [8.621, 7.666, 2.425], [10.309, 6.543, 5.356], [10.855, 0.433, 5.682], [3.982, 3.33, 8.173], [5.358, 2.832, 1.714], [6.755, 10.347, 7.67], [6.053, 3.768, 10.114], [5.673, 6.14, 7.425], [3.858, 5.009, 3.054], [6.869, 6.547, 9.833], [5.962, 9.193, 5.128], [3.771, 2.674, 5.292], [3.702, 8.289, 6.529], [9.576, 10.991, 3.277], [7.632, 6.666, 5.109], [10.167, 2.539, 3.741], [4.591, 0.325, 2.605], [9.603, 0.425, 11.046], [0.411, 4.225, 10.017], [4.733, 0.112, 5.77], [10.557, 6.621, 9.142], [5.649, 8.066, 1.767], [8.015, 3.014, 0.818], [6.285, 3.922, 4.433], [7.65, 0.119, 5.409], [4.016, 10.782, 8.13], [3.39, 6.048, 9.124], [8.879, 1.956, 6.368], [0.129, 7.347, 2.773], [4.436, 5.274, 5.651], [6.516, 5.312, 1.539], [2.017, 8.512, 9.455], [2.163, 0.78, 6.076], [1.301, 6.925, 7.264], [5.48, 8.402, 8.447], [2.845, 9.647, 3.983], [3.809, 0.386, 0.138], [8.619, 4.704, 3.123], [2.351, 4.686, 6.629], [2.172, 6.423, 4.789], [7.704, 4.452, 6.778], [9.607, 5.722, 0.305], [7.441, 1.648, 3.51], [1.007, 10.195, 7.98], [1.231, 0.843, 3.184], [6.597, 0.015, 0.133], [10.483, 9.293, 9.87], [3.069, 7.389, 1.918], [8.076, 1.645, 8.835], [3.919, 9.044, 10.953], [0.263, 4.637, 2.157], [5.619, 6.622, 3.859], [10.275, 8.697, 7.109], [8.808, 4.198, 9.505], [8.715, 8.908, 4.672], [10.973, 9.676, 1.277], [6.742, 10.023, 2.745], [10.771, 1.92, 8.511], [1.066, 0.115, 10.525], [7.878, 7.546, 7.584], [2.943, 2.962, 10.902], [5.915, 1.972, 7.069], [2.584, 2.937, 2.897], [1.088, 4.077, 4.604], [1.066, 6.503, 0.019], [0.559, 2.234, 0.997], [2.173, 1.465, 8.536], [4.183, 5.713, 0.318], [10.7, 4.389, 7.061]], "Si": [[10.791, 10.436, 10.99], [6.518, 7.176, 8.406], [10.955, 5.687, 10.429]], "Ta": [[4.894, 6.262, 2.083], [6.432, 5.276, 5.659], [5.038, 9.557, 6.875], [1.509, 10.837, 4.541], [9.119, 1.169, 4.48], [0.283, 8.225, 8.56], [3.082, 4.239, 4.624], [0.663, 0.751, 7.382], [7.348, 0.905, 7.204], [0.678, 5.46, 6.042], [9.021, 7.737, 6.065], [0.646, 2.936, 2.725]]}}, "structure_relaxed_by_dft": {"cubic_cell_side_angstrom": 11.101, "positions_angstrom": {"Hf": [[9.816, 5.924, 2.284], [2.903, 7.2, 10.859], [3.874, 1.686, 7.074], [5.984, 0.109, 4.135], [3.725, 1.93, 1.522], [5.24, 10.109, 1.121], [10.031, 9.067, 2.906], [4.2, 4.21, 9.864], [7.084, 3.501, 2.64], [3.469, 6.368, 7.131], [1.933, 7.841, 3.495], [9.116, 3.442, 7.782], [7.916, 1.4, 10.804], [2.879, 10.427, 9.755], [6.911, 8.132, 3.577], [1.066, 2.384, 10.168], [7.504, 4.895, 10.775]], "O": [[0.437, 9.253, 4.307], [8.609, 7.667, 2.424], [10.303, 6.547, 5.358], [10.855, 0.427, 5.668], [3.987, 3.343, 8.157], [5.342, 2.843, 1.731], [6.755, 10.313, 7.655], [6.064, 3.716, 10.126], [5.673, 6.135, 7.41], [3.834, 5.025, 3.048], [6.849, 6.511, 9.822], [5.952, 9.18, 5.131], [3.763, 2.672, 5.297], [3.683, 8.283, 6.524], [9.568, 10.98, 3.265], [7.634, 6.68, 5.118], [10.141, 2.537, 3.721], [4.585, 0.338, 2.599], [9.595, 0.448, 11.016], [0.41, 4.228, 10.018], [4.728, 0.119, 5.755], [10.527, 6.616, 9.122], [5.625, 8.07, 1.796], [8.023, 3.016, 0.846], [6.259, 3.895, 4.445], [7.646, 0.11, 5.398], [4.021, 10.78, 8.12], [3.388, 6.037, 9.12], [8.881, 1.948, 6.367], [0.129, 7.342, 2.766], [4.42, 5.286, 5.637], [6.518, 5.295, 1.541], [2.03, 8.511, 9.443], [2.166, 0.785, 6.076], [1.303, 6.916, 7.263], [5.456, 8.389, 8.444], [2.867, 9.631, 3.958], [3.815, 0.387, 0.131], [8.605, 4.715, 3.143], [2.35, 4.674, 6.615], [2.154, 6.402, 4.776], [7.698, 4.462, 6.775], [9.585, 5.722, 0.301], [7.431, 1.642, 3.517], [1.025, 10.178, 7.98], [1.247, 0.853, 3.185], [6.598, 0.034, 0.14], [10.474, 9.285, 9.863], [3.06, 7.368, 1.906], [8.075, 1.638, 8.822], [3.913, 9.041, 10.95], [0.254, 4.643, 2.15], [5.657, 6.576, 3.854], [10.292, 8.703, 7.094], [8.804, 4.139, 9.529], [8.714, 8.913, 4.662], [10.964, 9.684, 1.275], [6.73, 10.019, 2.746], [10.771, 1.922, 8.511], [1.067, 0.121, 10.513], [7.877, 7.563, 7.6], [2.949, 2.956, 10.88], [5.915, 1.973, 7.074], [2.585, 2.947, 2.897], [1.068, 4.058, 4.604], [1.061, 6.515, 0.003], [0.56, 2.235, 0.995], [2.182, 1.461, 8.531], [4.212, 5.712, 0.304], [10.688, 4.387, 7.077]], "Si": [[10.778, 10.442, 10.976], [6.511, 7.172, 8.404], [10.937, 5.691, 10.416]], "Ta": [[4.891, 6.255, 2.079], [6.412, 5.283, 5.642], [5.033, 9.552, 6.866], [1.537, 10.827, 4.536], [9.125, 1.153, 4.489], [0.294, 8.219, 8.556], [3.068, 4.235, 4.617], [0.672, 0.751, 7.381], [7.344, 0.888, 7.197], [0.67, 5.449, 6.044], [9.012, 7.746, 6.07], [0.639, 2.941, 2.727]]}}, "run_times": ["melt and quench on the learned potential PET-MAD-S 1.6 (with VASP's single points, to correct its pressure), 6 runs (99 to 102 atoms): 6,187 to 8,347 s each on 4 vCPUs (AMD EPYC).", "r²SCAN+rVV10 relaxation in VASP, 6 runs (99 to 102 atoms): 385 to 1,902 s each on 16 vCPUs (AMD EPYC, Intel Xeon).", "r²SCAN response to a field in VASP, 4 runs (99 to 102 atoms): 1,108 to 2,373 s each on 16 vCPUs (AMD EPYC, Intel Xeon).", "r²SCAN+rVV10 force constants in VASP, 4 runs (99 to 102 atoms): 701 to 1,036 s each on 16 vCPUs (AMD EPYC, Intel Xeon).", "r²SCAN+rVV10 elastic constants in VASP, 5 runs (99 to 102 atoms): 807 to 1,515 s each on 16 vCPUs (AMD EPYC, Intel Xeon).", "HSE06 levels in VASP, 4 runs (99 to 102 atoms): 252 to 346 s each on 16 vCPUs (AMD EPYC, Intel Xeon).", "r²SCAN optical spectrum in VASP, 4 runs (99 to 102 atoms): 746 to 1,171 s each on 16 vCPUs (AMD EPYC).", "r²SCAN+rVV10 elastic constants in VASP, with no result: 1,019 s on 16 vCPUs (AMD EPYC)."]}